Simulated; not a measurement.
{"formula": "Ca2Fe3B5", "space_group": "C2", "property": "altermagnetism and spin splitting", "method": {"name": "r²SCAN", "program": "dft", "known_error": "Its classing of a given order agreed with a second analysis for all 137 antiferromagnets in our tests, so it is as sure as the calculated order and structure."}, "notes": ["The remaining notes are on the crystal's structure and ground state.", "r²SCAN puts the magnetic metals Cr, Fe and Co too low in energy beside many of their compounds, so one that has been made can seem unstable, most of all where that element is among its competing phases.", "r²SCAN can give a metal moments that are too large, or that the real one lacks, and can choose the wrong order."], "values": {"is_altermagnet": false, "largest_spin_moment_within_a_sphere_μB": 1.62}, "structure": {"cell": {"a": 10.017, "b": 3.848, "c": 7.539, "beta": 123.82}, "sites": [["Ca", "4c", 0.1674, 0, 0.7599], ["Fe", "2a", 0, 0.2166, 0], ["Fe", "4c", 0.1351, 0.4874, 0.4065], ["B", "2b", 0, 0.4915, 0.5], ["B", "4c", 0.0282, 0.7186, 0.1241], ["B", "4c", 0.1433, 0.0053, 0.3241]], "relaxed_in": "r²SCAN", "starting_structure": "a calculated one from the Alexandria database"}, "ground_state": {"method": "r²SCAN", "program": "dft", "energy_above_hull_meV_per_atom": 130, "magnetic_order": "antiferromagnetic"}, "notes_on_the_results": {"notes": ["In the calculated order, spins are opposed in all of the Fe1–Fe1 pairs at 3.85 Å and in half at 5.37 Å. An element's sites are numbered as they come in the structure. The real crystal's pattern can be another.", "It isn't an altermagnet, since a translation takes one spin's atoms to the other's, which makes the two spins' bands the same at every k-point. None of the orders that were searched is one."]}}